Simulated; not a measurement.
{"formula": "Sr7Hf(BO3)6", "space_group": "R-3", "property": "surface energy and band edges", "of": {"face": "(1 0 -1 1)", "terminations": ["Sr, with O at 0.34 Å beneath it as cut", "O, with B at 0.09 Å beneath it as cut"]}, "method": {"name": "r²SCAN on a slab, with HSE06 for the band edges that are marked so", "program": "dft", "known_error": "In our tests on ten faces, ionisation energies were on average 0.4 eV off in HSE06 and 0.8 in r²SCAN, and up to 1.1 and 1.7 too low (MgO), and seven faces' affinities 0.3 and 0.4 eV off on average, and up to 0.9 and 1.2; the surface energy is untested."}, "notes": ["The band edges are the crystal's own, and leave out the face's states in the gap, which either side may hold.", "The cut breaks 15.1 Sr–O (2.48 to 2.70 Å) and 1.7 B–O (1.41 Å) bonds per nm², besides 1.7 Sr–O (3.22 Å) contacts, for the two new faces together.", "The slab's two sides differ, so its energy and stress are their means, and any pair of numbers is in the order of the terminations.", "The slab is bare and stoichiometric. A learned potential (PET-OMat) chose its cut and starting positions, from which r²SCAN relaxed it, with its middle held. A reconstruction may have been missed.", "The values leave out spin–orbit coupling.", "The remaining notes are on the crystal's structure and ground state.", "The gap in r²SCAN is typically 20 to 30% too narrow, by our tests."], "caution": "Some of these results are doubtful; see the notes after them.", "values": {"mean_surface_energy_J_per_m2": 0.96, "ionisation_energy_eV": [4.9, 6.48], "electron_affinity_eV": [-0.1, 1.48], "ionisation_energy_hse06_eV": [5.73, 7.33], "electron_affinity_hse06_eV": [-0.4, 1.2], "filled_surface_states_above_valence_top_eV": 0.64, "mean_tensile_surface_stress_averaged_over_directions_N_per_m": 0.3, "outer_atoms_move_out_from_slab_middle_A": [{"Sr": -0.38}, {"O": -0.19}]}, "structure": {"cell": {"a": 12.497, "c": 9.413}, "sites": [["Sr", "3a", 0, 0, 0], ["Sr", "18f", 0.0406, 0.4628, 0.316], ["Hf", "3b", 0, 0, 0.5], ["B", "18f", 0.0553, 0.1988, 0.2429], ["O", "18f", 0.0067, 0.7428, 0.7992], ["O", "18f", 0.0399, 0.1561, 0.3844], ["O", "18f", 0.0475, 0.8669, 0.1581]], "relaxed_in": "r²SCAN", "starting_structure": "a calculated one from the Materials Cloud three-dimensional crystals database, as copied in the data set Massive Atomic Diversity", "slab": {"atoms": 96, "thickness_A": 21.3, "surface_cell": {"a": 7.87, "b": 7.87, "gamma": 105.2}}}, "ground_state": {"method": "r²SCAN", "program": "dft", "energy_above_hull_meV_per_atom": 0, "magnetic_order": "none"}, "notes_on_the_results": {"notes": ["Relaxing moves O atoms by up to 1.5 Å, so the values are of a face that has rearranged, and may no longer end as it was cut.", "The slab's lowest empty level lies 0.7 eV below the crystal's conduction band. It isn't counted as a state of the face, since it is bound by under 0.7 eV, if at all, and so probably spreads into the vacuum."]}, "run_times": {"this_property": ["The learned potential PET-OMat, first guess at the structure, which DFT may not use (32 atoms): 10 s on 4 vCPUs (AMD EPYC).", "The learned potential PET-OMat, screening and relaxations of candidate slabs, 5 runs: from 9 s (at most 128 atoms) to 25 min (at most 128 atoms, 12 faces) on 16 vCPUs, summing to 43 min.", "r²SCAN relaxation in a fixed cell, 6 runs (cell with vacuum): from 54 s (64 atoms, 9 k-points, 7 steps) to 2.8 min (192 atoms, 4 k-points, 8 steps) on 16 vCPUs (AMD EPYC), summing to 11 min.", "r²SCAN single point, 11 runs: from 16 s (64 atoms, 4 k-points, cell with vacuum) to 1.7 min (224 atoms, 3 k-points, cell with vacuum) on 16 vCPUs (AMD EPYC), summing to 9.2 min.", "r²SCAN single point, 2 runs (32 atoms): 25 s (30 k-points) and 29 s (36 k-points) on 4 vCPUs (AMD EPYC).", "r²SCAN single point with band energies, 3 runs (cell with vacuum): from 2.1 min (96 atoms, 9 k-points, bands at 20 k-points) to 4.6 min (224 atoms, 3 k-points, bands at 11 k-points) on 16 vCPUs (AMD EPYC), summing to 10 min.", "r²SCAN single point with band energies (32 atoms, 3×3×3 k-mesh, bands at 1 k-point): 13 s on 4 vCPUs (AMD EPYC).", "HSE06 single point with band energies (32 atoms, 3×3×3 k-mesh, bands at 1 k-point): 25 s on 16 vCPUs (AMD EPYC).", "HSE06 single point, 3 runs (cell with vacuum): from 70 s (64 atoms, 4 k-points) to 5.2 min (160 atoms, 2 k-points) on 16 vCPUs (AMD EPYC), summing to 8.5 min.", "Together these used 22 vCPU-hours.", "These runs were for 3 cuts of its faces together."]}}